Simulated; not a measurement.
{"formula": "V6NiPd", "space_group": "Pm-3", "property": "electric field gradients and quadrupole couplings", "method": {"name": "r²SCAN", "program": "our DFT code", "known_error": "In our tests on 74 crystals, none a known magnet or with a U, 83 quadrupole couplings lay typically 10% from the measured ones, but small ones can be far off, and in four salts with nearly degenerate d orbitals Fe's Mössbauer splittings were mostly 1.6 to 3 times too large."}, "notes": ["The gradients are for atoms at rest. Vzz is the tensor's principal value of largest size. A coupling is the size of eQVzz/h, for the isotope's tabulated quadrupole moment Q (Stone, IAEA, INDC(NDS)-0833, 2021).", "The gradient at Pd is what is left of large parts that cancel. In our repeats of gradients over 0.3 × 10²¹ V/m² that passed our other checks, our DFT code's and VASP's sizes differed by over a quarter at 3 of 36 sites of Pd and 12 of 55 of Pt.", "The gradient at Ni is less sure than the known error says. In our repeats of gradients over 0.3 × 10²¹ V/m² that passed our other checks, our DFT code's and VASP's sizes differed by over a quarter at 17 of 48 sites of Ni and 12 of 44 of Ir, against 4% of all others.", "The remaining notes are on the crystal's structure and ground state.", "r²SCAN can give a metal moments that are too large, or that the real one lacks, and can choose the wrong order."], "caution": "Some of these results are doubtful; see the notes after them.", "structure": {"cell": {"a": 4.723}, "sites": [["V", "6f", 0.2448, 0, 0.5], ["Ni", "1a", 0, 0, 0], ["Pd", "1b", 0.5, 0.5, 0.5]], "relaxed_in": "r²SCAN", "starting_structure": "a calculated one from the Open Quantum Materials Database"}, "values": {"sites": {"V": {"Vzz_1e21_V_per_m2": 2.25, "asymmetry": 0.29, "Vzz_axis": "along ⟨100⟩ (towards a neighbouring V)", "isotope": "51V", "quadrupole_coupling_size_MHz": 2.83, "highest_NQR_line_MHz": 0.601}, "Ni": {"Vzz_1e21_V_per_m2": 0.35, "asymmetry": 0.53, "isotope": "61Ni", "quadrupole_coupling_size_MHz": 1.38, "highest_NQR_line_MHz": 0.723}, "Pd": {"Vzz_1e21_V_per_m2": 0.22, "asymmetry": 0.28, "isotope": "105Pd", "quadrupole_coupling_size_MHz": 3.59, "highest_NQR_line_MHz": 1.06}}}, "ground_state": {"method": "r²SCAN", "program": "our DFT code", "energy_above_hull_meV_per_atom": 15, "magnetic_order": "antiferromagnetic"}, "notes_on_the_results": {"notes": ["By Löwdin's projections, V's d orbitals hold 4.00 electrons, and dxy + dx²−y² − (dxz + dyz)/2 − dz² is −0.37, with z along the axis of Vzz. These counts move charge from anions to cations, so they compare only between sites with like neighbours, and to about 0.03 electron. A positive imbalance makes Vzz more positive, but uneven p orbitals, which aren't counted, often outweigh it.", "At Ni and Pd, a coarser mesh of k-points may change the gradient by up to a quarter, or by 0.04 × 10²¹ V/m² where it is small.", "The gradients are those of the magnetic state, whose order, uneven filling of the orbitals or slight distortion can give a site a gradient or an asymmetry that the structure's symmetry forbids. Where it makes a site's atoms differ, the largest is given. Vzz runs from +1.97 to +2.25 at V. An NQR line leaves out the hyperfine field of that order, which would split it."]}, "run_times": {"this_property": ["Our DFT code, r²SCAN single point with electric field gradients, 2 runs (8 atoms, spin-polarised): 4.5 min (1,764 k-points) and 7.7 min (3,456 k-points) on 16 vCPUs (AMD EPYC).", "Our DFT code, r²SCAN single point (8 atoms, 896 k-points, spin-polarised): 3.2 min on 16 vCPUs (AMD EPYC).", "Together these used 4.1 vCPU-hours."]}}